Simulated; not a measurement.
{"formula": "W4Fe3", "space_group": "P6/mmm", "property": "electric field gradients and quadrupole couplings", "method": {"name": "r²SCAN", "program": "dft", "known_error": "In our tests on 74 crystals, none a known magnet or with a U, 83 quadrupole couplings lay typically 10% from the measured ones, but small ones can be far off, and in four salts with nearly degenerate d orbitals Fe's Mössbauer splittings were mostly 1.6 to 3 times too large."}, "notes": ["The gradients are for atoms at rest. Vzz is the tensor's principal value of largest size. A site's number counts its element's sites in the structure's order.", "Spin–orbit coupling is left out, which can move the gradients at and beside W. In our tests it moved some heavy elements' by next to nothing, and Bi's in Bi₂Se₃ by over half.", "We haven't compared a gradient at W1 and W2 with measurement, so the known error doesn't cover it.", "The gradients are those of the magnetic state, whose order, uneven filling of the orbitals or slight distortion can give a site a gradient or an asymmetry that the structure's symmetry forbids. Where it makes a site's atoms differ, the largest is given.", "The remaining notes are on the crystal's structure and ground state.", "r²SCAN puts the magnetic metals Cr, Fe and Co too low in energy beside many of their compounds, so one that has been made can seem unstable, most of all where that element is among its competing phases.", "r²SCAN can give a metal moments that are too large, or that the real one lacks, and can choose the wrong order."], "caution": "Some of these results are doubtful; see the notes after them.", "values": {"sites": {"W1": {"Vzz_1e21_V_per_m2": 7.64, "asymmetry": 0.0}, "W2": {"Vzz_1e21_V_per_m2": 9.57, "asymmetry": 0.0}, "Fe": {"Vzz_1e21_V_per_m2": 2.32, "asymmetry": 0.39, "Vzz_axis": "along c"}}}, "structure": {"cell": {"a": 4.766, "c": 4.914}, "sites": [["W", "2c", "1/3", "2/3", 0], ["W", "2e", 0, 0, 0.2457], ["Fe", "3g", 0.5, 0, 0.5]], "relaxed_in": "r²SCAN", "starting_structure": "a calculated one from the Alexandria database"}, "ground_state": {"method": "r²SCAN", "program": "dft", "energy_above_hull_meV_per_atom": 162, "magnetic_order": "antiferromagnetic"}, "notes_on_the_results": {"notes": ["By Löwdin's projections, Fe's d orbitals hold 6.74 electrons, and dxy + dx²−y² − (dxz + dyz)/2 − dz² is +0.07, with z along the axis of Vzz. These counts move charge from anions to cations, so they compare only between sites with like neighbours, and to about 0.03 electron. A positive imbalance makes Vzz more positive, but uneven p orbitals, which aren't counted, often outweigh it.", "At W1 and W2, a coarser mesh of k-points may change the gradient by up to a quarter, or by 0.04 × 10²¹ V/m² where it is small.", "The remaining notes are on the crystal's structure and ground state.", "Spin–orbit coupling takes the ground state's density of states at the Fermi level from 0.93 to 0.65 per eV per atom. So large a change may come from a sharp peak, and is then unreliable."]}, "run_times": {"this_property": ["r²SCAN single point with electric field gradients, 2 runs (14 atoms, spin-polarised): 19 s (605 k-points) and 23 s (1,372 k-points) on 16 vCPUs (AMD EPYC).", "r²SCAN single point (14 atoms, 605 k-points, spin-polarised): 22 s on 16 vCPUs (AMD EPYC).", "Together these used 17 vCPU-minutes."]}}